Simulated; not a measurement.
{"formula": "KAm2Br6", "space_group": "P-31m", "property": "magnetic ordering temperature, exchange couplings and magnons", "method": {"name": "r²SCAN linear response, with a classical Monte Carlo", "program": "The DFT code and UppASD 6.0.2", "known_error": "Our tests had too few crystals with such spins to give its error, but a weak ferromagnet's temperature can be over ten times too high."}, "notes": ["These values belong to the calculated collinear order, which may well not be the real one, and another order would have others.", "The spins are turned slightly, with all the electrons free to relax, and the energy is mapped on E = −Σ J e·e over pairs of unit vectors, so a positive J favours parallel spins.", "The response is on a k-mesh of 256 points, with 102 empty bands and a smearing of 0.1 eV.", "The Curie–Weiss temperature is much rougher than an ordering temperature, and can have the wrong sign where couplings compete.", "The remaining notes are on the crystal's structure and ground state.", "Nearly all the compounds of Am from which the hull is built are copies of like elements' compounds, so a missing competing phase is likelier than usual.", "A partly filled 5f shell has several states in r²SCAN, and a calculation can end in one that is up to 0.1 eV per atom above the lowest, with another gap and another ranking of the magnetic orders. In our tests, r²SCAN's volumes for metals with moments on americium ran from 4 to 15% too large. In our tests against measurement, r²SCAN bound trivalent americium too weakly, by about 0.8 eV for each Am atom, and tetravalent by 0.4. So it can make americium divalent where it really isn't.", "The ground state's moments on americium are the spins alone, without the orbital moments that spin–orbit coupling brings. In trivalent americium, the usual kind, the orbital moment cancels the spin, so americium may really have no moment.", "DFT can miss strong correlation in the 5f bands of americium, so the real states at the Fermi level may be quite different.", "Without a U, r²SCAN+rVV10 can turn an insulating oxide or halide with moments into a metal.", "r²SCAN+rVV10 can give a metal moments that are too large, or that the real one lacks, and can choose the wrong order."], "caution": "Some of these results are doubtful; see the notes after them.", "structure": {"cell": {"a": 7.556, "c": 6.79}, "sites": [["K", "1a", 0, 0, 0], ["Am", "2d", "1/3", "2/3", 0.5], ["Br", "6k", 0.3653, 0, 0.253]], "relaxed_in": "r²SCAN+rVV10", "starting_structure": "a guess, made by putting other elements into another crystal's structure, with its cell estimated from like compounds, by learned potentials and a fit to DFT's volumes"}, "values": {"curie_temperature_K": null}, "ground_state": {"method": "r²SCAN+rVV10", "program": "dft", "energy_above_hull_meV_per_atom": 32, "magnetic_order": "ferromagnetic", "kind_of_order_is_decided_in_this_method": false}, "notes_on_the_results": {"notes": ["Because of the f moments of Am, none of the figures below is given as a value.", "An oxide or a halide without a gap is often a false metal, whose couplings can be far from the real crystal's.", "In this calculation it is a metal. Its spins are Am 6.49 μB, with what they induce around them. Spin–orbit coupling is left out, and the functional describes the f moments of Am badly, so what follows may be far from the truth.", "The chief couplings in meV, each with the first atom's number of such neighbours: Am–Am +10.8 (2 at 4.36 Å), +4.2 (1 at 4.36 Å), +0.02 (2 at 6.79 Å), +0.12 (2 at 7.56 Å), +0.07 (4 at 7.56 Å).", "All of one atom's couplings add up to: Am +26.5 meV. The model fades them out between 7 and 14 Å, and each sum is of the faded ones, though the chief couplings are given whole. Pairs that the crystal's symmetry relates have different couplings in this order, which no Heisenberg model on a rigid lattice would give. One cause may be that the order strains the cell, so that the pairs' lengths differ from those listed by up to 0.06 Å. The couplings are therefore averaged for all but the magnons, and then add up to: Am +26.5 meV.", "In the model this order is stable against every small turn, so no spiral, canting or other order lies lower.", "In a classical Monte Carlo (UppASD) it orders at 45 K, against 102 K in mean field. In one direction its order has next to no stiffness, since its layers or chains are hardly coupled or since couplings cancel, and a lone layer or chain of such spins never quite orders. So the Monte Carlo's figure is only an estimate: the temperature at which the order spreads across the finite sample that was simulated, or across one of its layers. Whether and where the real crystal orders would depend on its anisotropy and on quantum fluctuations, which are left out. The Curie–Weiss temperature is +102 K.", "Magnons, by UppASD's linear spin-wave theory without anisotropy: their band is 16 meV wide, and the stiffness D of ħω = Dq² is 11 meV Å², the geometric mean of three principal values that run from 0.97 to 50. That is an exchange stiffness A of 0.17 pJ/m. The higher magnons would be broadened by the electrons' spin flips.", "The remaining notes are on the crystal's structure and ground state.", "The magnetic order is undecided, since the lowest states are too close to rank with confidence.", "A distortion to a lower symmetry strains the crystal by up to 0.9% and shifts atoms by up to 0.04 Å, which is averaged out in the structure that is given.", "Spin–orbit coupling takes the ground state's density of states at the Fermi level from 0.57 to 1.53 per eV per atom. So large a change may come from a sharp peak, and is then unreliable."]}, "run_times": {"this_property": ["r²SCAN single point (9 atoms, 48 k-points, spin-polarised, light settings): 62 s on 4 vCPUs (Intel Xeon).", "r²SCAN single point with exchange couplings (9 atoms, 256 k-points, spin-polarised): 17 min on 16 vCPUs (Intel Xeon).", "UppASD, classical Heisenberg Monte Carlo temperature scan with the model's ground state and spin waves (2 spins and 64 couplings per cell, supercells of some thousands of spins): 22 s on 16 vCPUs (Intel Xeon).", "Together these used 4.8 vCPU-hours."]}}